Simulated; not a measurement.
{"formula": "Sr2Ir3Sn5", "space_group": "Ibam", "property": "Mössbauer parameters", "of": {"nucleus": "119Sn"}, "method": {"name": "r²SCAN", "program": "dft", "known_error": "In our tests its isomer shifts missed 27 measured ones by 0.12 mm/s on average, and its splittings were typically a quarter off, and too large for tin(II)."}, "notes": ["The parameters are for atoms at rest. Velocities are for the γ ray of 23.87 keV. The splitting has the sign of eQVzz, for the excited level's tabulated quadrupole moment Q of −132 mb (Stone, IAEA, INDC(NDS)-0833, 2021). A site's number counts its element's sites in the structure's order.", "The isomer shift is against CaSnO₃ or SnO₂, from the density at the nucleus by a straight line that is fitted to the measured shifts of 27 sites. How well it ranks similar crystals hasn't been tested.", "Spin–orbit coupling is left out, which can move the gradients at and beside Ir and Sn. In our tests it moved some heavy elements' by next to nothing, and Bi's in Bi₂Se₃ by over half."], "structure": {"cell": {"a": 11.03, "b": 13.102, "c": 6.393}, "sites": [["Sr", "8j", 0.2286, 0.3563, 0], ["Ir", "4a", 0, 0, 0.25], ["Ir", "8j", 0.1057, 0.6397, 0], ["Sn", "4b", 0.5, 0, 0.25], ["Sn", "8g", 0, 0.2233, 0.25], ["Sn", "8j", 0.1672, 0.0877, 0]], "relaxed_in": "r²SCAN", "starting_structure": "a calculated one from the Alexandria database"}, "values": {"sites": {"Sn1": {"isomer_shift_mm_per_s": 1.68, "quadrupole_splitting_mm_per_s": 1.05, "Vzz_1e21_V_per_m2": -12.5, "asymmetry": 0.25, "Vzz_axis": "along b"}, "Sn2": {"isomer_shift_mm_per_s": 1.83, "quadrupole_splitting_mm_per_s": -0.97, "Vzz_1e21_V_per_m2": 11.0, "asymmetry": 0.61, "Vzz_axis": "at 71° to its shortest bond (to Ir)"}, "Sn3": {"isomer_shift_mm_per_s": 1.81, "quadrupole_splitting_mm_per_s": 1.67, "Vzz_1e21_V_per_m2": -19.8, "asymmetry": 0.32, "Vzz_axis": "at 16° to its shortest bond (to Ir)"}}, "mean_isomer_shift_mm_per_s": 1.79}, "ground_state": {"method": "r²SCAN", "program": "dft", "energy_above_hull_meV_per_atom": 29, "magnetic_order": "none"}, "notes_on_the_results": {"notes": ["By Löwdin's projections, Sn1's valence shell holds 1.34 s and 2.64 p electrons, of which the p orbital along the axis of Vzz holds 0.95 electrons, and the two across it 0.84 each on average; Sn2's valence shell holds 1.34 s and 2.68 p electrons, of which the p orbital along the axis of Vzz holds 0.81 electrons, and the two across it 0.94 each on average; Sn3's valence shell holds 1.34 s and 2.71 p electrons, of which the p orbital along the axis of Vzz holds 1.01 electrons, and the two across it 0.85 each on average. These counts move charge from anions to cations, so they compare only between sites with like neighbours, and to about 0.03 electron. In our tests an imbalance of under 0.2 electron followed the gradient poorly. In a few test crystals an s electron was worth about +3.6 mm/s of shift, and a p electron −0.4."]}, "run_times": {"this_property": ["r²SCAN single point with electric field gradients, 2 runs (20 atoms): 19 s (256 k-points) and 36 s (500 k-points) on 16 vCPUs (AMD EPYC).", "r²SCAN single point (20 atoms, 256 k-points): 34 s on 16 vCPUs (AMD EPYC).", "Together these used 24 vCPU-minutes."]}}